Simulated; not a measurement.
{"series": "Responses to fields and strains: Fluorite oxides with 4 Er on cation sites and 2 anion vacancies, in a cell of 32 formula units, stress-free", "what_changes": "the host", "about": "These values are gathered from the members' own records, and the series may have further members that aren't given here. A pair of members is compared in the methods that have both. The methods disagree on it if two put it in opposite orders, each by more than any stated margin, and it's otherwise too close to tell if one is within that margin. Signs are counted likewise. A percentage is null where the mean size is within the margin. Agreement between methods doesn't show that they're right.", "quantities": [{"quantity": "the polar phase's mean static permittivity", "methods_and_checks": ["DFT, for one domain at 0 K, from structures that the learned potential PET-MAD proposed. Each functional has its own relaxations. Against measurements, the static permittivity of stress-free cells in r²SCAN+rVV10 had errors of −31 to +145% (8 values) in HfO2 and its alloys and −11 to +27% (6 values) in ZrO2 and its alloys."], "members": [{"member": "Hf0.5Zr0.5O2", "r²SCAN+rVV10": 24.1, "r²SCAN": 24.6, "PBEsol": 25.7, "LDA": 24.9, "HSE06": 24.0}, {"member": "HfO2", "r²SCAN+rVV10": 21.9, "r²SCAN": 22.1, "PBEsol": 23.5, "LDA": 22.6, "HSE06": 21.6}, {"member": "ZrO2", "note": "Its own record lists a doubt. Of two searches for the stress-free polar phase, before any neutral vacancy was added, the less distorted cell was kept, which lay 14% of the way to another phase or variant. The other, at 28%, was 19 meV per formula unit lower in r²SCAN+rVV10.", "r²SCAN+rVV10": 25.2, "r²SCAN": 25.7, "PBEsol": 26.3, "LDA": 26.3, "HSE06": 24.7}], "agreement": {"margin": 0.2, "all methods": {"on_each_member's_sign": {"agree": 3, "disagree": 0}, "on_each_pair's_order": {"agree": 3, "disagree": 0}}, "r²SCAN against r²SCAN+rVV10": {"on_each_member's_sign": {"agree": 3, "disagree": 0}, "on_each_pair's_order": {"agree": 3, "disagree": 0}, "mean_difference": 0.4, "mean_absolute_difference_in_changes_between_members_as_percent_of_their_mean_size": 9.1}, "PBEsol against r²SCAN+rVV10": {"on_each_member's_sign": {"agree": 3, "disagree": 0}, "on_each_pair's_order": {"agree": 3, "disagree": 0}, "mean_difference": 1.43, "mean_absolute_difference_as_percent_of_the_mean_size": 6.0, "mean_absolute_difference_in_changes_between_members_as_percent_of_their_mean_size": 15.2}, "LDA against r²SCAN+rVV10": {"on_each_member's_sign": {"agree": 3, "disagree": 0}, "on_each_pair's_order": {"agree": 3, "disagree": 0}, "mean_difference": 0.867, "mean_absolute_difference_as_percent_of_the_mean_size": 3.7, "mean_absolute_difference_in_changes_between_members_as_percent_of_their_mean_size": 12.1}, "HSE06 against r²SCAN+rVV10": {"on_each_member's_sign": {"agree": 3, "disagree": 0}, "on_each_pair's_order": {"agree": 3, "disagree": 0}, "mean_difference": -0.3, "mean_absolute_difference_as_percent_of_the_mean_size": 1.3, "mean_absolute_difference_in_changes_between_members_as_percent_of_their_mean_size": 12.1}}}, {"quantity": "the polar phase's e33, in C/m²", "methods_and_checks": ["DFT, for one domain at 0 K, from structures that the learned potential PET-MAD proposed. Each functional has its own relaxations. Signs are for an axis along the polarisation, as counted from the fluorite structure. This quantity wasn't checked against measurements in HfO2 or ZrO2."], "members": [{"member": "Hf0.5Zr0.5O2", "r²SCAN": -0.54, "PBEsol": -0.61, "LDA": -0.76, "HSE06": -0.44}, {"member": "HfO2", "r²SCAN": -0.66, "PBEsol": -0.6, "LDA": -0.77, "HSE06": -0.59}, {"member": "ZrO2", "note": "Its own record lists a doubt. Of two searches for the stress-free polar phase, before any neutral vacancy was added, the less distorted cell was kept, which lay 14% of the way to another phase or variant. The other, at 28%, was 19 meV per formula unit lower in r²SCAN+rVV10.", "r²SCAN": -0.87, "PBEsol": -1.0, "LDA": -1.11, "HSE06": -0.77}]}, {"quantity": "the polar phase's d33 with its plane clamped, in pm/V", "methods_and_checks": ["DFT, for one domain at 0 K, from structures that the learned potential PET-MAD proposed. Each functional has its own relaxations. Signs are for an axis along the polarisation, as counted from the fluorite structure. This quantity wasn't checked against measurements in HfO2 or ZrO2."], "members": [{"member": "Hf0.5Zr0.5O2", "r²SCAN": -1.23, "PBEsol": -1.45, "LDA": -1.79, "HSE06": -0.92}, {"member": "HfO2", "r²SCAN": -1.56, "PBEsol": -1.3, "LDA": -1.78, "HSE06": -1.31}, {"member": "ZrO2", "note": "Its own record lists a doubt. Of two searches for the stress-free polar phase, before any neutral vacancy was added, the less distorted cell was kept, which lay 14% of the way to another phase or variant. The other, at 28%, was 19 meV per formula unit lower in r²SCAN+rVV10.", "r²SCAN": -2.3, "PBEsol": -2.74, "LDA": -2.88, "HSE06": -2.0}]}, {"quantity": "the tetragonal phase's mean static permittivity", "methods_and_checks": ["DFT, for one domain at 0 K, from structures that the learned potential PET-MAD proposed. Each functional has its own relaxations. Against measurements, the static permittivity of stress-free cells in r²SCAN+rVV10 had errors of −31 to +145% (8 values) in HfO2 and its alloys and −11 to +27% (6 values) in ZrO2 and its alloys."], "members": [{"member": "Hf0.5Zr0.5O2", "note": "In HSE06 the tetragonal cell has distorted with the cell's own period, and only 76% of the Hf and Zr that could have eight bonds keep them. That can halve its permittivity.", "r²SCAN+rVV10": 30.9, "r²SCAN": 32.6, "PBEsol": 33.0, "LDA": 30.5, "HSE06": 31.6}, {"member": "HfO2", "note": "In every method the tetragonal cell has distorted with the cell's own period, and only 52 to 71% of the Hf and Zr that could have eight bonds keep them. That can halve its permittivity.", "r²SCAN+rVV10": 29.5, "r²SCAN": 29.4, "PBEsol": 29.9, "LDA": 31.7, "HSE06": 28.1}, {"member": "ZrO2", "r²SCAN+rVV10": 34.5, "r²SCAN": 35.6, "PBEsol": 38.3, "LDA": 32.1, "HSE06": 33.9}], "agreement": {"margin": 0.3, "all methods": {"on_each_member's_sign": {"agree": 3, "disagree": 0}, "on_each_pair's_order": {"agree": 2, "disagree": 1}}, "r²SCAN against r²SCAN+rVV10": {"on_each_member's_sign": {"agree": 3, "disagree": 0}, "on_each_pair's_order": {"agree": 3, "disagree": 0}, "mean_difference": 0.9, "mean_absolute_difference_as_percent_of_the_mean_size": 3.1, "mean_absolute_difference_in_changes_between_members_as_percent_of_their_mean_size": 36.0}, "PBEsol against r²SCAN+rVV10": {"on_each_member's_sign": {"agree": 3, "disagree": 0}, "on_each_pair's_order": {"agree": 3, "disagree": 0}, "mean_difference": 2.1, "mean_absolute_difference_as_percent_of_the_mean_size": 6.6, "mean_absolute_difference_in_changes_between_members_as_percent_of_their_mean_size": 68.0}, "LDA against r²SCAN+rVV10": {"on_each_member's_sign": {"agree": 3, "disagree": 0}, "on_each_pair's_order": {"agree": 2, "disagree": 1}, "mean_difference": -0.2, "mean_absolute_difference_as_percent_of_the_mean_size": 5.3, "mean_absolute_difference_in_changes_between_members_as_percent_of_their_mean_size": 92.0}, "HSE06 against r²SCAN+rVV10": {"on_each_member's_sign": {"agree": 3, "disagree": 0}, "on_each_pair's_order": {"agree": 3, "disagree": 0}, "mean_difference": -0.433, "mean_absolute_difference_as_percent_of_the_mean_size": 2.8, "mean_absolute_difference_in_changes_between_members_as_percent_of_their_mean_size": 42.0}}}, {"quantity": "the monoclinic phase's mean static permittivity", "methods_and_checks": ["DFT, for one domain at 0 K, from structures that the learned potential PET-MAD proposed. Each functional has its own relaxations. Against measurements, the static permittivity of stress-free cells in r²SCAN+rVV10 had errors of −31 to +145% (8 values) in HfO2 and its alloys and −11 to +27% (6 values) in ZrO2 and its alloys."], "members": [{"member": "Hf0.5Zr0.5O2", "r²SCAN+rVV10": 18.1, "r²SCAN": 18.5, "PBEsol": 18.9, "LDA": 18.0, "HSE06": 17.8}, {"member": "HfO2", "r²SCAN+rVV10": 17.0, "r²SCAN": 17.4, "PBEsol": 17.9, "LDA": 17.1, "HSE06": 16.7}, {"member": "ZrO2", "r²SCAN+rVV10": 19.2, "r²SCAN": 19.7, "PBEsol": 20.1, "LDA": 18.9, "HSE06": 19.0}], "agreement": {"margin": 0.2, "all methods": {"on_each_member's_sign": {"agree": 3, "disagree": 0}, "on_each_pair's_order": {"agree": 3, "disagree": 0}}, "r²SCAN against r²SCAN+rVV10": {"on_each_member's_sign": {"agree": 3, "disagree": 0}, "on_each_pair's_order": {"agree": 3, "disagree": 0}, "mean_difference": 0.433, "mean_absolute_difference_as_percent_of_the_mean_size": 2.4, "mean_absolute_difference_in_changes_between_members_as_percent_of_their_mean_size": 4.5}, "PBEsol against r²SCAN+rVV10": {"on_each_member's_sign": {"agree": 3, "disagree": 0}, "on_each_pair's_order": {"agree": 3, "disagree": 0}, "mean_difference": 0.867, "mean_absolute_difference_as_percent_of_the_mean_size": 4.8, "mean_absolute_difference_in_changes_between_members_as_percent_of_their_mean_size": 4.5}, "LDA against r²SCAN+rVV10": {"on_each_member's_sign": {"agree": 3, "disagree": 0}, "on_each_pair's_order": {"agree": 3, "disagree": 0}, "mean_difference": -0.1, "mean_absolute_difference_as_percent_of_the_mean_size": 0.9, "mean_absolute_difference_in_changes_between_members_as_percent_of_their_mean_size": 18.2}, "HSE06 against r²SCAN+rVV10": {"on_each_member's_sign": {"agree": 3, "disagree": 0}, "on_each_pair's_order": {"agree": 3, "disagree": 0}, "mean_difference": -0.267, "mean_absolute_difference_as_percent_of_the_mean_size": 1.5, "mean_absolute_difference_in_changes_between_members_as_percent_of_their_mean_size": 4.5}}}]}